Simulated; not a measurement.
{"formula": "Tl4PuS4", "space_group": "C2/m", "property": "orbital make-up of the electronic states", "method": {"name": "r²SCAN+rVV10, with Löwdin's projections of the states", "program": "our DFT code", "known_error": "In our tests on 61 crystals, our DFT code and VASP agreed within 0.05 eV on a centre and 1 point on a share nine times in ten, but another choice of orbitals often changes a share by 10 to 60% of itself, and typically moves a centre by 0.1 eV, or by 0.3 for an early metal's d and 0.7 for a metal's p."}, "notes": ["Our DFT code projects the states on free atoms' orbitals, made orthogonal by Löwdin's method, and our own script averages over energy, so counts and shares are approximate.", "A shell's centre is the mean energy of the middle 80% of its filled states, over all its element's atoms, and its marks are the means around their 10% and 90% points. Its count includes its share of the bonds, so a formally empty shell has one too.", "Energies are from the valence-band top, and states are counted down to −12 eV, or −17 for Tl 6s, Tl 6p, Pu 6d and S 3p. A shell may have gaps between its marks, so its centre is a mean and needn't be a level. Weight in a distant band can pull a mark far out, and the centre too.", "In reality the 5f states of Pu are much changed by spin–orbit coupling and by correlation, which are left out, so their figures are only a rough guide.", "The shares of the highest filled and the lowest empty state are means over any states that are degenerate with them. Those within 0.3 eV can differ, since a flatter band nearby can outweigh that state.", "The rest of the states lies in shells that aren't named, such as most elements' outer s, or in no orbital, as between the atoms. Most metals' empty p shells aren't projected on, so their neighbours' counts and shares take in part of that weight.", "The d shell of Pu is wide enough to take in part of the neighbours' states, so its weight in the filled states can be too high.", "These states are calculated without spin–orbit coupling, which would split Tl 6p.", "The remaining notes are on the crystal's structure and ground state.", "A partly filled 5f shell has several states in r²SCAN, and a calculation can end in one that is up to 0.1 eV per atom above the lowest, with another gap and another ranking of the magnetic orders.", "r²SCAN puts the filled 5f levels of plutonium too high and the empty ones too low, so the real gap may be much wider than r²SCAN's.", "r²SCAN+rVV10 can choose the wrong magnetic order, or give one to a crystal that really has none."], "caution": "The crystal's structure or ground state is in some doubt; see the notes after the results.", "values": {"filled_shells": {"Tl 6s": {"electrons_per_atom": 1.8, "centre_eV": -4.38, "lower_mark_eV": -6.3, "upper_mark_eV": -1.0}, "Tl 6p": {"electrons_per_atom": 1.0, "centre_eV": null, "lower_mark_eV": null, "upper_mark_eV": -1.2}, "Pu 6d": {"electrons_per_atom": 2.3, "centre_eV": null, "lower_mark_eV": null, "upper_mark_eV": -1.5}, "Pu 5f": {"electrons_per_atom": 5.0, "centre_eV": -1.47, "lower_mark_eV": -2.4, "upper_mark_eV": -0.5}, "S 3p": {"electrons_per_atom": 4.5, "centre_eV": -2.24, "lower_mark_eV": -4.6, "upper_mark_eV": -0.9}}, "shares_within_0.3_eV_of_the_valence_band_top_percent": {"S 3p": 46, "Pu 5f": 26, "Tl 6s": 19, "Tl 6p": 6, "Pu 6d": 1, "the rest": 2}, "shares_within_0.3_eV_of_the_conduction_band_bottom_percent": {"Pu 5f": 79, "S 3p": 14, "Tl 6p": 3, "Pu 6d": 1, "Tl 6s": 1, "the rest": 2}, "shares_of_the_highest_filled_state_percent": {"S 3p": 49, "Pu 5f": 21, "Tl 6s": 20, "Tl 6p": 8, "the rest": 2}, "shares_of_the_lowest_empty_state_percent": {"Pu 5f": 82, "S 3p": 11, "Tl 6p": 5, "the rest": 2}, "other_spins_edge_below_the_valence_band_top_eV": 0.23, "other_spins_edge_above_the_conduction_band_bottom_eV": 1.05, "top_and_bottom_have_opposite_spins": false}, "structure": {"cell": {"a": 13.732, "b": 4.098, "c": 10.335, "beta": 121.5}, "sites": [["Tl", "4i", 0.1897, 0, 0.7637], ["Tl", "4i", 0.4182, 0, 0.601], ["Pu", "2a", 0, 0, 0], ["S", "4i", 0.1703, 0, 0.2896], ["S", "4i", 0.3969, 0, 0.0568]], "relaxed_in": "r²SCAN+rVV10", "starting_structure": "a calculated one from the Alexandria database"}, "ground_state": {"method": "r²SCAN+rVV10", "program": "our DFT code", "energy_above_hull_meV_per_atom": 0, "magnetic_order": "ferromagnetic", "kind_of_order_is_decided_in_this_method": false}, "notes_on_the_results": {"notes": ["Part of Tl 6p lies far down, among the s bands, which pull its lower mark down to −12.0 eV, and can pull its centre too, which comes out at −3.98 eV, so neither is given as a value.", "Part of Pu 6d lies far down, among the s bands, which pull its lower mark down to −12.5 eV, and can pull its centre too, which comes out at −4.97 eV, so neither is given as a value.", "The remaining notes are on the crystal's structure and ground state.", "The ground state's moments on plutonium are the spins alone, without the orbital moments that spin–orbit coupling brings. The real moments on plutonium, and their order, may be quite different, or they may vanish.", "The magnetic order is undecided, since the lowest states are too close to rank with confidence."]}, "run_times": {"this_property": ["Our DFT code, r²SCAN+rVV10 single point with density of states (9 atoms, 8×8×8 k-mesh, 15×15×15 k-mesh for the density of states, spin-polarised): 4.3 min on 16 vCPUs (Intel Xeon)."]}}